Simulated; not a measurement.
{"formula": "Ca3Cu6Zn2", "space_group": "Im-3m", "property": "orbital make-up of the electronic states", "method": {"name": "r²SCAN, with Löwdin's projections of the states", "program": "our DFT code", "known_error": "In our tests on 61 crystals, our DFT code and VASP agreed within 0.05 eV on a centre and 1 point on a share nine times in ten, but another choice of orbitals often changes a share by 10 to 60% of itself, and typically moves a centre by 0.1 eV, or by 0.3 for an early metal's d and 0.7 for a metal's p."}, "notes": ["Our DFT code projects the states on free atoms' orbitals, made orthogonal by Löwdin's method, and our own script averages over energy, so counts and shares are approximate.", "A shell's centre is the mean energy of the middle 80% of its filled states, over all its element's atoms, and its marks are the means around their 10% and 90% points. Its count includes its share of the bonds, so a formally empty shell has one too.", "In our tests against measurement (in arXiv:1505.05245 and arXiv:2007.11150), r²SCAN put the d states of Zn and Cd 1.6 to 3.2 eV too high.", "Energies are from the Fermi level, and states are counted down to −12 eV, or −17 for Zn 3d. A shell may have gaps between its marks, so its centre is a mean and needn't be a level. Weight in a distant band can pull a mark far out, and the centre too.", "Densities of states are of both spins, and are converged to about 5%, except beside narrow peaks and in dips. Those at the Fermi level are averaged over about 0.1 eV, so beside a steep edge they take in its tail.", "The empty d shell of Ca is projected on for the shares, and not for the counts.", "The d shell of Ca is wide enough to take in part of the neighbours' states, so its weight at the Fermi level can be too high."], "caution": "Some of these results are doubtful; see the notes after them.", "structure": {"cell": {"a": 9.147}, "sites": [["Ca", "12e", 0.2891, 0, 0], ["Cu", "24h", 0, 0.3301, 0.3301], ["Zn", "8c", 0.25, 0.25, 0.25]], "relaxed_in": "r²SCAN", "starting_structure": "a calculated one from the Alexandria database"}, "values": {"filled_shells": {"Cu 3d": {"electrons_per_atom": 9.8, "centre_eV": -3.16, "lower_mark_eV": -3.9, "upper_mark_eV": -2.4}, "Zn 3d": {"electrons_per_atom": 10.0, "centre_eV": -7.51, "lower_mark_eV": -7.6, "upper_mark_eV": -7.3}}, "states_at_the_fermi_level_per_eV_per_atom": 0.47, "mean_states_per_eV_per_atom_in_ranges_from_the_fermi_level": {"−1.5 to 0 eV": 0.36, "−0.3 to 0 eV": 0.45, "0 to 0.3 eV": 0.47, "0 to 1.5 eV": 0.47}, "shares_at_the_fermi_level_percent": {"Ca 3d": 30, "Cu 3d": 10, "the rest": 60}, "states_at_the_fermi_level_per_eV_per_atom_of_its_element": {"Ca 3d": 0.51, "Cu 3d": 0.086, "Zn 3d": 0.009}}, "ground_state": {"method": "r²SCAN", "program": "our DFT code", "energy_above_hull_meV_per_atom": 34, "magnetic_order": "none"}, "notes_on_the_results": {"notes": ["Within 1.5 eV of the Fermi level the density of states, per eV and atom and averaged over about 0.1 eV, is highest (0.70) at +0.70 eV. It stays above half of that from −0.28 to +1.13 eV. Within 1.5 eV of the Fermi level it is lowest (0.24) at +1.30 eV.", "The rest of the states lies in shells that aren't named, such as most elements' outer s, or in no orbital, as between the atoms. At the Fermi level it is so large that the named shells are a poor description. Most metals' empty p shells aren't projected on, so their neighbours' counts and shares take in part of that weight."]}, "run_times": {"this_property": ["Our DFT code, r²SCAN single point with density of states, 2 runs (22 atoms, 6×6×6 k-mesh, 10×10×10 k-mesh for the density of states): 34 to 42 s each on 16 vCPUs (Intel Xeon).", "Of these, the runs added for the analysis of the shells (methods run: r²SCAN) used 9.1 vCPU-minutes.", "Of these, the runs added for the analysis of the Fermi level (methods run: r²SCAN) used 11 vCPU-minutes.", "A calculation may also rest on runs that weren't added for it."]}}